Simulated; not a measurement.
{"step": "Pt(CH3)2(cod)* + H* → Pt(CH3)(cod)* + CH4*", "abbreviations": {"cod": "1,5-cyclooctadiene, C8H12"}, "face": "Pt(111)", "about": "Part of a network of reactions for the thermal atomic layer deposition of Pt on itself. The slab was cut from the crystal at rev-vdW-DF2's lattice (a = 3.954 Å), and is 6.8 Å thick, with its lowest 50% of atoms held. In rev-vdW-DF2's tests of this slab with Cl, CO and an adatom, a finer k-mesh than the energies' moved an energy of adsorption by up to 0.02 eV (1.5%), a wider cell (where the site was the same) by 0.03 eV (1.7%), and more held layers by 0.04 eV (2.7%), where the percentages are of those energies' mean size.", "method": "Plane-wave PAW DFT in our DFT code. rev-vdW-DF2 made the structures and vibrations, from starts that learned potentials proposed, and r²SCAN+rVV10, optB88-vdW and RPBE are single points on those structures. optB88-vdW is close kin to rev-vdW-DF2, so their agreement shows little, and RPBE has no dispersion, so it binds large fragments too weakly. A star marks what is adsorbed. Each fragment is alone in its cell on a clean face, where a film that grows is crowded and rough. Energies are electronic, with no zero-point energy unless they say so. The slab is Pt100, with its lowest 50 atoms held, in a cell of 1.69 nm² by 25 Å, with a dipole correction. Its k-mesh is 2×2 shifted for structures and 2×2 shifted for energies, which are extrapolated from a Gaussian smearing of 0.2 eV. Each energy had a search for lower electronic states. rev-vdW-DF2's also tested for a magnet, and the other methods have spin only where it found one. Wavenumbers are with the slab held still, so by the reduced mass the stretch of a bond to one of its atoms is too low, by up to about half where that atom is much the lighter. Reactants and products are each at their lowest found, and apart, from runs that aren't among those timed here. For a metal complex that any cycle doses, a whole silane, H2, O2, O3 and N2O, that is only among the forms in which it lands from the gas. Atoms count as bonded within 1.22 times the sum of their covalent radii plus 0.1 Å, and hollows of different stacking aren't told apart.", "search": "The learned potential PET-MAD began 18 scans and 40 guesses with the bonds half made, and refined the lowest, which it also tried at 24 other places. Another learned potential climbed from 32 copies of the lowest tops. DFT tried 2 of the lowest paths, and a lower one may exist. Moves between sites and conformers are taken to be faster than the step. One calculator jumped between all these structures, which is the likely cause of any warning on its trajectory's energy.", "known_errors": ["Against 15 barriers of small molecules on Ru, Rh, Ir and NiAl, derived from measurements (three are those of functionals that match molecular beams, one of them RPBE), the mean absolute error was 0.41 eV (46% of the mean size) in rev-vdW-DF2, 0.50 (55%) in r²SCAN+rVV10, 0.35 (39%) in optB88-vdW and 0.16 (18%) in RPBE. On average rev-vdW-DF2 put the 7 from the gas 0.56 eV (77%) too low, the 5 splittings on the surface 0.29 eV (31%) too low and the 3 recombinations 0.28 eV (22%) too high. In rev-vdW-DF2, 29 differences between them of over 0.2 eV (0.87 on average) were 58% off, and 86% had the right sign. So rev-vdW-DF2 missed our pass mark (0.2 eV and 25%, with differences under 50% off and 85% right in sign). RPBE met it. Trends between faces are barely tested. No measured case had a halogen, a precursor or a large ligand, or was on Mo or a silicide.", "In all 26 whole reactions that were checked against tabulated enthalpies (of metal halides, carbonyls and RuO₄), all four methods put the way from the gaseous precursor to the film too far uphill, by a mean 1.6 to 1.9 eV a molecule (47% to 57% of the mean size). Their spread doesn't show this error, and how it's shared among the steps is unknown.", "A random 162 steps were searched again on PET-MAD alone, about three times as hard and from another seed. In rev-vdW-DF2 its top was over 0.1 eV lower (about 14% of a typical barrier) in 24, and that much higher in 11. Only 10 of the lower ones were converged saddles that lead to the products, and those were at most 0.5 eV lower.", "As a test of the program alone, VASP made r²SCAN+rVV10 single points on the same structures for 1099 steps of smaller fragments without spin. Its barriers differed from our DFT code's by a mean 0.004 eV (0.6% of their mean size), and by at most 0.03."], "outcome": "The top is a saddle that was converged on DFT's forces, with a negative curvature along its mode. DFT relaxations from its two sides gave the structures before and after it. Those could stop at 0.05 eV/Å, so either may be a shelf and no true minimum.", "top_above_the_reactants_eV": {"rev-vdW-DF2": 0.82, "r²SCAN+rVV10": 0.91, "optB88-vdW": 0.82, "RPBE": 0.77, "range": "0.14 eV, 17% of their mean size (0.09 eV without RPBE)"}, "reaction_energy_eV": {"rev-vdW-DF2": -0.48, "r²SCAN+rVV10": -0.34, "optB88-vdW": -0.57, "RPBE": -1.01, "range": "0.67 eV, 112% of their mean size (0.23 eV without RPBE)", "signs": "agree"}, "rates": {"about": "By transition-state theory, at kT/h over the highest in free energy of the top and the two sides, with no tunnelling, diffusion or count of equivalent paths. Where two fragments meet, a constant is per site, and is to be multiplied by both coverages. The adsorbate's atoms vibrate harmonically on a rigid slab, with imaginary modes and those under 50 cm⁻¹ raised to that, which understates the entropy of what is loosely bound.", "°C": [200, 300, 400], "forward": {"rev-vdW-DF2_zero_point_change_to_the_top_eV": -0.02, "rev-vdW-DF2_prefactor_over_the_top_at_300_°C_per_s": "1.1e+13", "log10_rate_constant_per_s": {"rev-vdW-DF2": [4.4, 6.0, 7.1], "r²SCAN+rVV10": [3.4, 5.2, 6.4], "optB88-vdW": [4.4, 5.9, 7.0], "RPBE": [5.0, 6.4, 7.5], "range": [1.6, 1.2, 1.1], "range_without_RPBE": [1.0, 0.8, 0.7]}}, "backward": {"rev-vdW-DF2_zero_point_change_to_the_top_eV": -0.13, "rev-vdW-DF2_prefactor_over_the_top_at_300_°C_per_s": "9.6e+09", "log10_rate_constant_per_s": {"rev-vdW-DF2": [-2.5, -0.3, 1.2], "r²SCAN+rVV10": [-2.0, 0.1, 1.5], "optB88-vdW": [-3.4, -1.1, 0.5], "RPBE": [-7.5, -4.5, -2.4], "range": [5.5, 4.6, 3.9], "range_without_RPBE": [1.4, 1.2, 1.0]}}}, "in_rev-vdW-DF2": {"apart": {"Pt(CH3)2(cod)*": "Pt to 3 Pt; C to 1 Pt (×2)", "H*": "H to 3 Pt", "Pt(CH3)(cod)*": "Pt to 3 Pt; C to 1 Pt", "CH4*": "no bond to the slab"}, "along_the_path": {"before": {"eV_against_the_top_on_the_structures_mesh": -0.28, "parting_Pt1–C6_Å": 2.14, "forming_C6–H30_Å": 2.46, "bonded": "Pt to 3 Pt; C to 1 Pt (×2); H to 1 Pt"}, "top": {"eV_against_the_top_on_the_structures_mesh": 0.0, "parting_Pt1–C6_Å": 2.35, "forming_C6–H30_Å": 1.53, "bonded": "Pt to 3 Pt; C to 1 Pt (×2); H to 1 Pt"}, "after": {"eV_against_the_top_on_the_structures_mesh": -1.36, "parting_Pt1–C6_Å": 4.23, "forming_C6–H30_Å": 1.1, "bonded": "Pt to 3 Pt; C to 1 Pt (×2)"}}, "at_the_top": {"bonds_to_the_slab_Å": {"Pt1–Pt(s)": [2.68, 2.79, 2.79], "C20–Pt(s)": [2.15], "C22–Pt(s)": [2.13], "H30–Pt(s)": [1.78]}, "own_bonds_Å": {"Pt1–C2": 2.09, "Pt1–C6": 2.35, "Pt1–C10": 2.25, "Pt1–C12": 2.2, "C10–C12": 1.41, "C12–C14": 1.52, "C14–C17": 1.55, "C17–C20": 1.53, "C20–C22": 1.51, "C22–C24": 1.53, "C10–C27": 1.5, "C24–C27": 1.53, "Pt1–H30": 1.81}, "bader_charge_e": 0.53, "bader_charges_e": {"Pt1": 0.3, "C2": -0.07, "C6": -0.14, "C10": -0.06, "C12": -0.05, "C14": 0.05, "C17": 0.03, "C20": -0.05, "C22": -0.05, "C24": 0.05, "C27": 0.03}, "work_function_eV": {"clean": 5.94, "with_it": 4.56}, "d_band_centre_of_the_bonded_atoms_when_clean_eV": -2.17, "largest_move_of_a_slab_atom_Å": 0.21, "wavenumbers_cm-1": "681i 51 62 87 103 118 130 144 153 174 187 202 205 221 227 259 275 299 322 363 372 395 405 483 504 508 573 602 661 679 758 784 804 816 821 835 867 874 877 905 951 969 984 986 1006 1054 1098 1114 1124 1149 1172 1193 1237 1244 1268 1286 1290 1315 1316 1329 1331 1350 1356 1376 1390 1391 1398 1399 1407 1433 1458 1470 2531 2842 2890 2898 2919 2927 2930 2939 2947 2958 2959 2972 3016 3028 3036 3051 3055 3098", "structure_Å": "Pt1 0.00 0.00 2.26; C2 0.58 1.74 3.26; H3 -0.06 2.55 2.89; H4 1.63 1.93 2.98; H5 0.47 1.61 4.34; C6 -2.07 0.53 3.21; H7 -2.52 1.52 3.04; H8 -2.79 -0.27 2.98; H9 -1.70 0.48 4.24; C10 1.54 -1.06 3.51; H11 2.14 -0.20 3.82; C12 0.27 -1.14 4.11; H13 0.09 -0.39 4.89; C14 -0.63 -2.36 4.27; H15 -1.48 -2.03 4.88; H16 -0.12 -3.12 4.87; C17 -1.24 -2.97 2.98; H18 -2.25 -3.35 3.22; H19 -1.42 -2.13 2.29; C20 -0.53 -4.11 2.25; H21 -0.99 -5.07 2.54; C22 0.96 -4.30 2.19; H23 1.14 -5.39 2.29; C24 1.98 -3.64 3.12; H25 2.91 -4.22 2.97; H26 1.68 -3.86 4.16; C27 2.41 -2.18 3.02; H28 3.35 -2.08 3.60; H29 2.76 -1.96 1.97; H30 -1.57 0.77 1.79; Pt(s) 1.60 0.71 0.09; Pt(s) 0.17 -1.68 0.03; Pt(s) -1.28 0.78 0.03; Pt(s) -1.19 -4.12 0.21; Pt(s) 1.54 -4.12 0.15"}}, "notes": ["Whatever has over nine atoms other than H is in a wider cell than the rest. Each energy is taken against its own cell's clean slab."], "run_times": ["a search for a fragment's poses with the learned potential PET-MAD (129 atoms): 2,549 s on 16 vCPUs (AMD EPYC).", "a search for a step's saddles with the learned potential PET-MAD (130 atoms): 2,518 s on 16 vCPUs (AMD EPYC).", "rev-vdW-DF2 search for a saddle and its ends in our DFT code, with the learned potential PET-MAD choosing the steps (130 atoms): 1,825 s on 16 vCPUs (AMD EPYC).", "rev-vdW-DF2 relaxation of a slab in our DFT code (100 atoms): 124 s on 16 vCPUs (Intel Xeon).", "rev-vdW-DF2 single point on a slab in our DFT code, with a search for lower electronic states, 3 runs (100 to 130 atoms): 39 to 1,720 s each on 16 vCPUs (AMD EPYC, Intel Xeon).", "r²SCAN+rVV10 single point on a slab in our DFT code, with a search for lower electronic states, 2 runs (100 to 130 atoms): 258 to 367 s each on 16 vCPUs (AMD EPYC).", "optB88-vdW single point on a slab in our DFT code, with a search for lower electronic states, 2 runs (100 to 130 atoms): 83 to 192 s each on 16 vCPUs (AMD EPYC, Intel Xeon).", "RPBE single point on a slab in our DFT code, with a search for lower electronic states, 2 runs (100 to 130 atoms): 81 to 174 s each on 16 vCPUs (AMD EPYC, Intel Xeon).", "searches for saddles and their ends with a learned potential, and not DFT (130 atoms): 36 s on one shared H100.", "rev-vdW-DF2 force constants of an adsorbate by finite differences in our DFT code, 5 runs (130 atoms): 1,190 to 5,555 s each on 16 vCPUs (AMD EPYC, Intel Xeon)."]}